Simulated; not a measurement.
{"material": "amorphous SiO₂/largely crystalline HfO₂ with an oxide layer of 75% Zr and 25% Gd", "family": "dipole layers between amorphous silica and largely crystalline hafnia", "design": {"dopant": "Gd", "codopant": "Zr", "share": 75}, "added_cations_1e14_per_cm2": {"Gd": 1.81, "Zr": 5.44}, "method": "Learned potentials made this structure. NEP89 quenched the two films, and PET-MAD relaxed them, and then, with every mass set to 25 u, melted the middle of the stack at 5000 K, held it at 3200 K for 4.5 ps, cooled it to 1400 K in 9 ps and then to 100 K, and relaxed it. r²SCAN in VASP at 420 eV (PAW, Γ point, dipole correction) then relaxed it for up to 12 steps, towards 0.12 eV/Å. Atoms tagged 0 stayed where the potentials put them, and those tagged 2 moved as one body. A threshold shift is the vacuum step of a blank, which is the same stack with a layer of HfO₂, less this stack's. The learned potential is poor for open 4f shells, so it melted Y in place of Gd, and only the DFT relaxation tells the two apart. There Gd is trivalent, with its 4f electrons held in the core, so their levels are left out of the gap. Our DFT code has no PAW file of Eu, Gd or Yb with 4f in the core, so VASP calculated these cells. The undoped ones are our DFT code's.", "check_against_measurements": "This method missed its check: for six elements, differences between mean shifts were 0.32 V off, where 0.25 was allowed and predicting no change gives 0.44. That supports a large change's direction, and not its size. The other quantities are unchecked. Measured with Gd alone, in other stacks: about −0.35 V from a cap of unknown dose, though +0.11 V without the gate's silicon overlayer (Caraveo-Frescas et al., Applied Physics Letters, 2012). No measured shift was compared for Zr.", "limits": "There is no silicon channel, gate metal or fixed charge, and the layer was put at the interface by hand. The potentials have no explicit long-range electrostatics. PET-MAD's energies favour large dipoles more than r²SCAN's do, so it probably exaggerates differences between layers. The slab's free faces can set its gap. The melt's height is fixed by an assumed volume for each oxide, which the added thickness mostly repeats.", "note": "This is one small glass. Its step scatters from glass to glass by 0.6 to 1.2 V, depending on the layer, so only the mean of many is a prediction. A state's shares are of its weight inside VASP's PAW spheres, and another division would give other shares.", "zero_of_the_shifts": "The blank only adds HfO₂ to HfO₂, which should shift nothing, yet its vacuum step lies 0.26 ± 0.05 V from that of the stack with no layer, for an unknown cause. So the zero of these shifts is unsure by about that much, and those from the blank were mostly more negative than the measured ones. This layer's mean shift is negative from the blank and positive from the stack with no layer, so the calculation doesn't show which way it moves a threshold.", "threshold_shift_of_all_cells_V": {"mean": -0.094, "standard_error": 0.072, "cells": 128, "mean_from_the_stack_with_no_layer": 0.171}, "r2SCAN": {"vacuum_step_hafnia_less_silica_eV": -1.663, "slab_gap_eV": 3.985, "highest_filled_state_shares": {"O": 0.98, "Si": 0.0, "Hf": 0.01, "Zr": 0.01, "Gd": 0.0}, "lowest_empty_state_shares": {"O": 0.11, "Si": 0.0, "Hf": 0.04, "Zr": 0.84, "Gd": 0.01}, "threshold_shift_V": 0.747, "largest_force_left_eV_per_angstrom": 0.231, "dopants": {"Gd": {"effective_coordination_number": 5.5, "oxygen_bond_angstrom": 2.318, "share_of_its_oxygens_on_Si": 0.46, "share_of_its_oxygens_on_Hf": 0.31}, "Zr": {"effective_coordination_number": 5.13, "oxygen_bond_angstrom": 2.084, "share_of_its_oxygens_on_Si": 0.55, "share_of_its_oxygens_on_Hf": 0.41}}, "Si_O_Si_bridges": 39, "oxygens_on_one_Si": 18, "O_O_bonds": 0}, "structure_from_the_learned_potentials": {"cell_angstrom": [10.5, 10.5, 30.0], "elements": "O O O O O O O O O O Si O O Si O Si O Si Si Si O O Si O Si Si O O O O O O O O O Si Si Si Si O O O O Si Si Si Si O O O O O O Si O Si Si Si O Si Si O O O Si O O O O O O O O O Hf O O Hf O O O O Hf Hf O Hf Hf O O O O O O O Hf Hf Hf O O O Hf O O O O Hf O O O O O Hf Hf O O O O Hf O O O Hf Hf O O Hf Hf O O O Hf O Hf O O Hf Hf O Hf O Hf O O O O O Zr O Gd Zr O O Zr O O O Zr Zr O Zr O Gd O O O O O", "tags": "11111101011001100110110011000111111010000000110010101101010001010100000021221212222211112112111112211221111222121222221121212211222221111121221111111111111111111111111", "positions_angstrom": [[3.018, 5.386, 12.855], [5.514, 5.726, 13.553], [9.236, 9.81, 10.993], [1.064, 0.49, 10.51], [1.468, 9.793, 16.105], [2.25, 7.641, 17.612], [4.453, 9.65, 7.088], [9.162, 2.987, 13.096], [8.537, 1.467, 6.639], [8.568, 7.175, 10.907], [4.524, 5.146, 12.365], [7.376, 3.233, 5.326], [0.946, 4.693, 7.328], [5.19, 5.884, 15.138], [5.766, 0.2, 10.975], [6.876, 3.673, 9.249], [5.668, 2.308, 6.851], [9.304, 2.396, 14.584], [1.668, 2.026, 10.618], [7.638, 4.477, 6.367], [7.483, 4.768, 10.268], [6.981, 2.119, 9.723], [7.037, 1.801, 6.111], [3.736, 7.984, 9.146], [0.229, 4.373, 16.493], [10.279, 10.25, 9.859], [4.227, 7.091, 6.74], [0.634, 2.072, 6.919], [2.06, 8.692, 7.221], [9.83, 4.912, 11.304], [4.874, 3.578, 12.293], [4.592, 5.963, 10.961], [7.904, 2.043, 15.313], [3.113, 1.782, 11.244], [4.564, 10.288, 15.872], [10.15, 5.696, 7.351], [8.757, 8.493, 11.856], [1.544, 3.213, 7.657], [5.978, 0.838, 9.498], [6.539, 0.26, 5.734], [0.088, 8.867, 9.053], [5.784, 6.479, 8.716], [7.687, 3.846, 7.865], [4.573, 2.698, 7.977], [5.921, 9.286, 11.79], [4.923, 7.123, 9.908], [0.469, 8.68, 7.471], [9.09, 5.178, 6.226], [5.856, 8.194, 10.623], [5.279, 3.87, 8.891], [4.724, 9.085, 12.844], [10.352, 9.984, 6.696], [0.83, 2.813, 11.749], [10.36, 3.899, 12.418], [9.738, 0.863, 8.826], [1.269, 8.909, 17.462], [5.798, 6.813, 7.109], [8.838, 5.69, 10.316], [4.536, 1.378, 8.933], [9.944, 0.983, 7.225], [3.575, 8.362, 7.558], [7.351, 9.019, 12.498], [6.461, 5.6, 6.28], [0.012, 1.306, 14.701], [6.073, 9.755, 6.95], [3.682, 5.305, 15.555], [9.519, 5.755, 8.845], [6.605, 8.215, 6.798], [3.15, 3.108, 7.316], [6.627, 10.364, 8.366], [1.504, 2.949, 9.245], [10.481, 7.232, 6.954], [4.568, 1.398, 22.857], [2.988, 1.472, 17.321], [1.066, 8.12, 24.246], [1.063, 9.374, 22.663], [10.076, 10.45, 20.862], [6.314, 5.535, 23.146], [2.894, 7.92, 20.757], [1.068, 6.648, 22.859], [6.314, 4.16, 24.616], [8.062, 9.376, 22.664], [9.815, 5.537, 23.146], [4.567, 2.868, 24.248], [4.367, 5.185, 18.88], [1.101, 3.774, 20.506], [2.875, 1.226, 19.323], [9.695, 2.888, 20.77], [8.065, 6.651, 22.856], [9.44, 5.453, 20.61], [1.62, 9.906, 18.761], [1.068, 4.122, 22.666], [4.424, 2.627, 18.968], [6.275, 7.995, 20.798], [6.272, 0.725, 15.496], [2.787, 6.55, 19.236], [1.179, 9.159, 20.65], [2.817, 1.72, 24.674], [2.815, 4.161, 24.625], [2.769, 10.487, 21.024], [7.968, 3.936, 20.455], [9.81, 1.722, 24.674], [2.817, 6.972, 24.674], [6.066, 2.23, 17.04], [0.704, 5.833, 16.101], [8.441, 9.365, 17.704], [2.838, 5.24, 21.023], [6.315, 9.412, 24.622], [8.066, 1.403, 22.848], [4.565, 6.65, 22.855], [4.79, 0.11, 19.404], [9.813, 0.286, 23.147], [4.486, 3.952, 20.549], [6.314, 6.969, 24.673], [9.815, 6.971, 24.672], [4.571, 9.375, 22.661], [4.562, 4.123, 22.665], [2.815, 0.286, 23.146], [4.625, 7.677, 18.908], [6.314, 2.631, 20.676], [1.064, 1.398, 22.863], [4.594, 8.954, 20.533], [4.567, 8.12, 24.246], [8.103, 2.538, 18.723], [2.816, 9.413, 24.615], [8.065, 2.87, 24.242], [6.227, 1.488, 19.013], [6.248, 5.259, 20.974], [8.065, 4.128, 22.66], [6.32, 1.719, 24.671], [8.064, 8.12, 24.247], [9.814, 4.163, 24.618], [6.318, 0.283, 23.146], [9.619, 4.576, 17.72], [0.63, 7.43, 19.888], [9.657, 1.258, 19.396], [6.263, 6.629, 19.371], [2.135, 7.892, 14.241], [1.065, 2.871, 24.25], [7.623, 0.008, 19.166], [2.816, 5.533, 23.151], [9.81, 9.413, 24.619], [1.287, 5.079, 18.964], [2.816, 2.715, 20.809], [3.585, 2.512, 14.858], [9.488, 3.729, 15.58], [7.69, 3.746, 16.948], [9.743, 0.358, 17.655], [0.674, 9.582, 13.969], [4.143, 1.86, 12.955], [5.799, 1.001, 13.634], [2.589, 0.253, 13.881], [1.95, 5.888, 14.425], [0.553, 4.727, 13.598], [8.019, 7.433, 18.567], [1.0, 2.116, 19.208], [3.924, 8.927, 14.627], [2.042, 1.379, 15.605], [5.089, 7.464, 15.429], [9.857, 6.374, 18.825], [7.43, 9.745, 16.105], [3.995, 3.514, 16.903], [9.829, 8.288, 13.023], [10.234, 8.268, 17.527], [6.202, 4.907, 16.051], [7.259, 4.856, 18.667], [1.449, 3.326, 16.403]]}, "structure_after_r2SCAN": {"cell_angstrom": [10.5, 10.5, 30.0], "elements": "O O O O O O O O O O Si O O Si O Si O Si Si Si O O Si O Si Si O O O O O O O O O Si Si Si Si O O O O Si Si Si Si O O O O O O Si O Si Si Si O Si Si O O O Si O O O O O O O O O Hf O O Hf O O O O Hf Hf O Hf Hf O O O O O O O Hf Hf Hf O O O Hf O O O O Hf O O O O O Hf Hf O O O O Hf O O O Hf Hf O O Hf Hf O O O Hf O Hf O O Hf Hf O Hf O Hf O O O O O Zr O Gd Zr O O Zr O O O Zr Zr O Zr O Gd O O O O O", "tags": "11111101011001100110110011000111111010000000110010101101010001010100000021221212222211112112111112211221111222121222221121212211222221111121221111111111111111111111111", "positions_angstrom": [[2.597, 6.257, 12.611], [5.04, 6.332, 13.572], [9.394, 9.79, 11.14], [1.091, 0.493, 10.486], [0.694, 10.377, 16.096], [1.393, 8.244, 17.679], [4.453, 9.65, 7.088], [8.768, 3.402, 13.027], [8.537, 1.467, 6.639], [8.527, 7.213, 10.853], [4.081, 5.652, 12.411], [7.376, 3.233, 5.326], [0.946, 4.693, 7.328], [4.59, 6.497, 15.126], [5.88, 0.174, 10.956], [6.876, 3.673, 9.249], [5.668, 2.308, 6.851], [8.692, 2.978, 14.588], [1.518, 2.074, 10.62], [7.638, 4.477, 6.367], [7.511, 4.752, 10.28], [6.982, 2.124, 9.722], [7.037, 1.801, 6.111], [3.736, 7.984, 9.146], [-0.392, 5.099, 16.379], [10.298, 10.244, 9.869], [4.227, 7.091, 6.74], [0.634, 2.072, 6.919], [2.06, 8.692, 7.221], [9.916, 5.064, 11.277], [4.206, 4.08, 12.674], [4.473, 5.988, 10.89], [7.225, 2.75, 15.265], [2.969, 2.011, 11.266], [4.033, 10.827, 15.994], [10.15, 5.696, 7.351], [8.782, 8.429, 11.894], [1.544, 3.213, 7.657], [5.978, 0.838, 9.498], [6.539, 0.26, 5.734], [0.088, 8.867, 9.053], [5.784, 6.479, 8.716], [7.687, 3.846, 7.865], [4.573, 2.698, 7.977], [5.919, 9.311, 11.838], [4.915, 7.144, 9.896], [0.469, 8.68, 7.471], [9.09, 5.178, 6.226], [5.806, 8.156, 10.735], [5.279, 3.87, 8.891], [4.712, 9.308, 12.899], [10.352, 9.984, 6.696], [0.49, 2.71, 11.73], [10.199, 3.964, 12.406], [9.738, 0.863, 8.826], [0.468, 9.545, 17.48], [5.798, 6.813, 7.109], [8.831, 5.718, 10.297], [4.536, 1.378, 8.933], [9.944, 0.983, 7.225], [3.575, 8.362, 7.558], [7.386, 9.02, 12.517], [6.461, 5.6, 6.28], [-0.639, 1.871, 14.808], [6.073, 9.755, 6.95], [3.028, 5.955, 15.341], [9.519, 5.755, 8.845], [6.605, 8.215, 6.798], [3.15, 3.108, 7.316], [6.627, 10.364, 8.366], [1.504, 2.949, 9.245], [10.481, 7.232, 6.954], [3.712, 2.159, 22.86], [2.225, 2.042, 17.399], [0.21, 8.88, 24.25], [0.207, 10.134, 22.667], [9.225, 11.225, 20.892], [5.459, 6.295, 23.15], [1.983, 8.652, 20.761], [0.212, 7.408, 22.862], [5.458, 4.921, 24.62], [7.206, 10.136, 22.667], [8.959, 6.297, 23.15], [3.712, 3.628, 24.252], [3.578, 5.943, 18.924], [0.272, 4.51, 20.553], [2.059, 1.96, 19.386], [8.863, 3.634, 20.794], [7.209, 7.411, 22.86], [8.66, 6.172, 20.753], [0.837, 10.557, 18.774], [0.213, 4.883, 22.67], [3.605, 3.369, 18.982], [5.385, 8.747, 20.859], [5.64, 1.398, 15.613], [1.968, 7.25, 19.293], [0.297, 9.904, 20.658], [1.961, 2.481, 24.678], [1.959, 4.922, 24.628], [1.911, 11.222, 21.046], [7.157, 4.711, 20.505], [8.955, 2.482, 24.677], [1.961, 7.732, 24.678], [5.352, 2.904, 17.071], [0.134, 6.455, 15.75], [7.726, 10.108, 17.743], [2.017, 5.977, 21.052], [5.459, 10.172, 24.625], [7.21, 2.164, 22.851], [3.71, 7.411, 22.858], [4.023, 0.904, 19.576], [8.957, 1.046, 23.151], [3.665, 4.694, 20.565], [5.458, 7.73, 24.677], [8.959, 7.732, 24.676], [3.716, 10.135, 22.665], [3.707, 4.883, 22.669], [1.959, 1.046, 23.15], [3.775, 8.443, 18.957], [5.515, 3.416, 20.665], [0.209, 2.159, 22.867], [3.698, 9.688, 20.562], [3.711, 8.88, 24.25], [7.335, 3.36, 18.717], [1.96, 10.173, 24.619], [7.21, 3.63, 24.246], [5.419, 2.246, 19.035], [5.415, 6.016, 20.982], [7.21, 4.888, 22.664], [5.464, 2.479, 24.674], [7.209, 8.88, 24.251], [8.958, 4.924, 24.621], [5.462, 1.043, 23.149], [8.926, 5.489, 17.513], [-0.406, 8.248, 19.953], [8.835, 2.023, 19.433], [5.436, 7.428, 19.421], [1.851, 8.56, 14.235], [0.21, 3.632, 24.254], [6.847, 0.828, 19.131], [1.96, 6.294, 23.154], [8.954, 10.173, 24.622], [0.418, 5.846, 19.057], [2.013, 3.469, 20.839], [2.911, 3.035, 15.014], [8.878, 4.348, 15.523], [7.07, 4.462, 16.942], [9.038, 1.087, 17.735], [0.247, 10.013, 13.883], [3.513, 2.318, 13.145], [5.125, 1.384, 13.738], [2.07, 0.804, 13.946], [1.352, 6.531, 14.111], [0.513, 4.669, 13.596], [7.164, 8.308, 18.67], [0.197, 2.849, 19.273], [3.638, 9.534, 14.558], [1.312, 1.948, 15.69], [4.594, 8.046, 15.541], [8.891, 7.091, 18.915], [6.848, 10.445, 16.077], [3.211, 4.203, 16.868], [9.863, 8.123, 13.06], [9.418, 8.93, 17.504], [5.504, 5.505, 16.115], [6.731, 5.77, 18.743], [0.782, 4.003, 16.549]]}, "run_times": ["melt and quench of 2 cells with the learned potential PET-MAD, 64 runs (167 atoms): 2,199 to 8,080 s each on 4 vCPUs (AMD EPYC, Intel Xeon).", "r²SCAN relaxation in VASP, 128 runs (167 atoms): 835 to 5,429 s each on 16 vCPUs (AMD EPYC, Intel Xeon).", "HSE06 single point in VASP, 4 runs (167 atoms): 1,705 to 3,071 s each on 16 vCPUs (AMD EPYC, Intel Xeon)."]}